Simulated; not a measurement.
{"formula": "C19H15BrO3", "space_group": "P-1", "property": "orbital make-up of the electronic states", "method": {"name": "r²SCAN+rVV10, with Löwdin's projections of the states", "program": "our DFT code", "known_error": "In our tests on 61 crystals, our DFT code and VASP agreed within 0.05 eV on a centre and 1 point on a share nine times in ten, but another choice of orbitals often changes a share by 10 to 60% of itself, and typically moves a centre by 0.1 eV, or by 0.3 for an early metal's d and 0.7 for a metal's p."}, "notes": ["Our DFT code projects the states on free atoms' orbitals, made orthogonal by Löwdin's method, and our own script averages over energy, so counts and shares are approximate.", "A shell's centre is the mean energy of the middle 80% of its filled states, over all its element's atoms, and its marks are the means around their 10% and 90% points. Its count includes its share of the bonds, so a formally empty shell has one too.", "What a shell has below the lowest energy that is counted, as in the 2s bands of N, O and F, is left out, so its count can be short.", "Energies are from the valence-band top, and states are counted down to −12 eV. A shell may have gaps between its marks, so its centre is a mean and needn't be a level. Weight in a distant band can pull a mark far out, and the centre too.", "The shares of the highest filled and the lowest empty state are means over any states that are degenerate with them. Those within 0.3 eV can differ, since a flatter band nearby can outweigh that state.", "The rest of the states lies in shells that aren't named, such as most elements' outer s, or in no orbital, as between the atoms.", "These states are calculated without spin–orbit coupling, which would split Br 4p.", "The remaining notes are on the crystal's structure and ground state.", "In a crystal of molecules, the gap in r²SCAN+rVV10 was typically 35 to 45% narrower than by G₀W₀ in our tests."], "structure": {"cell": {"a": 7.273, "b": 9.948, "c": 10.999, "alpha": 97.71, "beta": 95.3, "gamma": 106.49}, "sites": [["C", "2i", 0.0044, 0.2379, 0.247], ["C", "2i", 0.0248, 0.746, 0.2084], ["C", "2i", 0.0517, 0.852, 0.3034], ["C", "2i", 0.1187, 0.2725, 0.9016], ["C", "2i", 0.1244, 0.6333, 0.2065], ["C", "2i", 0.145, 0.2415, 0.3374], ["C", "2i", 0.1966, 0.8443, 0.7463], ["C", "2i", 0.2619, 0.5128, 0.6124], ["C", "2i", 0.3071, 0.07, 0.0757], ["C", "2i", 0.3283, 0.7377, 0.9198], ["C", "2i", 0.3239, 0.6167, 0.5403], ["C", "2i", 0.3484, 0.3192, 0.3496], ["C", "2i", 0.338, 0.1678, 0.9953], ["C", "2i", 0.3546, 0.8361, 0.8383], ["C", "2i", 0.3909, 0.4951, 0.706], ["C", "2i", 0.4182, 0.4214, 0.2749], ["C", "2i", 0.4608, 0.0691, 0.1591], ["C", "2i", 0.4821, 0.7347, 1.0027], ["C", "2i", 0.4838, 0.3008, 0.441], ["H", "2i", 0.029, 0.0716, 0.6969], ["H", "2i", 0.0366, 0.2925, 0.1692], ["H", "2i", 0.032, 0.5374, 0.2335], ["H", "2i", 0.0995, 0.1811, 0.4103], ["H", "2i", 0.1132, 0.4449, 0.5946], ["H", "2i", 0.1545, 0.8634, 0.3851], ["H", "2i", 0.1541, 0.6002, 0.1138], ["H", "2i", 0.1639, -0.0036, 0.0722], ["H", "2i", 0.1887, 0.6604, 0.9183], ["H", "2i", 0.2239, 0.6336, 0.4691], ["H", "2i", 0.2592, 0.6708, 0.2703], ["H", "2i", 0.3192, 0.4351, 0.2012], ["H", "2i", 0.3424, 0.415, 0.7632], ["H", "2i", 0.4412, -0.0056, 0.2235], ["H", "2i", 0.4629, 0.6575, 0.0648], ["O", "2i", 0.1719, 0.3775, 0.9812], ["O", "2i", 0.1845, 0.1577, 0.9058], ["O", "2i", 0.2348, 0.9197, 0.6664], ["Br", "2i", 0.4087, 0.1588, 0.5411]], "relaxed_in": "r²SCAN+rVV10", "starting_structure": "a measured one from the Crystallography Open Database"}, "values": {"filled_shells": {"C 2p": {"electrons_per_atom": 2.7, "centre_eV": -4.69, "lower_mark_eV": -9.1, "upper_mark_eV": -1.0}, "H 1s": {"electrons_per_atom": 0.7, "centre_eV": -5.5, "lower_mark_eV": -9.4, "upper_mark_eV": -3.1}, "O 2p": {"electrons_per_atom": 4.4, "centre_eV": -3.84, "lower_mark_eV": -7.6, "upper_mark_eV": -0.6}, "Br 4p": {"electrons_per_atom": 5.0, "centre_eV": -2.14, "lower_mark_eV": -5.3, "upper_mark_eV": -0.6}}, "shares_within_0.3_eV_of_the_valence_band_top_percent": {"C 2p": 73, "Br 4p": 21, "O 2p": 5, "the rest": 1}, "shares_within_0.3_eV_of_the_conduction_band_bottom_percent": {"C 2p": 81, "O 2p": 14, "Br 4p": 1, "the rest": 4}, "shares_of_the_highest_filled_state_percent": {"C 2p": 60, "Br 4p": 36, "O 2p": 4, "the rest": 1}, "shares_of_the_lowest_empty_state_percent": {"C 2p": 82, "O 2p": 12, "Br 4p": 1, "the rest": 4}}, "ground_state": {"method": "r²SCAN+rVV10", "program": "our DFT code", "energy_above_hull_meV_per_atom": 236, "magnetic_order": "none"}, "notes_on_the_results": {"notes": ["The remaining notes are on the crystal's structure and ground state.", "Its volume ends 9% smaller than in the measured structure from which it began. The calculation leaves out thermal and zero-point expansion."]}, "run_times": {"this_property": ["Our DFT code, r²SCAN+rVV10 single point with density of states (76 atoms, 36 k-points, 288-point k-mesh for the density of states): 4.2 min on 16 vCPUs (Intel Xeon)."]}}